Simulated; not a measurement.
{"formula": "Ba3LaLuS6", "space_group": "R-3c", "property": "relaxed structure and formation energy", "method": {"name": "r²SCAN+rVV10", "program": "dft"}, "notes": ["A learned potential took the relaxation's first steps, and DFT finished it. No distortion of lower symmetry was looked for, except any that an order of spins or orbitals brings, so the crystal may be unstable against one.", "The hull is built from a list of measured and predicted phases of these elements, in the same method. Most of those were relaxed by a learned potential and then loosely by DFT, which in a few left the potential's cell as it was.", "The formation energy is relative to bcc Ba, double hcp La, hcp Lu (ferromagnetic in r²SCAN+rVV10, unlike the real metal; the moments lower that metal by about 25 meV per Lu atom) and orthorhombic S₈.", "Our list of phases has no other structure of this formula, so none was compared.", "The gap in r²SCAN+rVV10 is typically 20 to 30% too narrow, by our tests."], "structure": {"cell": {"a": 12.167, "c": 14.348}, "sites": [["Ba", "18e", 0.3753, 0, 0.25], ["La", "6a", 0, 0, 0.25], ["Lu", "6b", 0, 0, 0], ["S", "36f", 0.0243, 0.185, 0.3874]], "relaxed_in": "r²SCAN+rVV10", "before_relaxation": {"source": "a guess, made by putting other elements into another crystal's structure, and relaxing or resizing it with learned potentials", "space_group": "R-3c", "cell": {"a": 12.243, "c": 14.338}, "sites": [["Ba", "18e", 0.3757, 0, 0.25], ["La", "6a", 0, 0, 0.25], ["Lu", "6b", 0, 0, 0], ["S", "36f", 0.0256, 0.1852, 0.3869]]}}, "values": {"formation_energy_eV_per_atom": -2.502, "energy_above_hull_meV_per_atom": 0, "cohesive_energy_eV_per_atom": 5.59, "band_gap_eV": 2.57, "gap_is_direct": false, "least_direct_gap_eV": 2.61, "density_g_per_cm3": 4.97, "volume_Å3_per_atom": 27.87, "magnetic_order": "none", "dimensions_of_bonding": 3, "is_polar": false, "nearest_neighbours_Å": {"Lu–S": 2.66, "La–S": 2.89, "Ba–S": 3.17}, "neighbours": {"Ba": "8 S at 3.17 to 3.36 Å", "La": "6 S at 2.89 Å [LaS₆ trigonal prism]", "Lu": "6 S at 2.66 Å [LuS₆ octahedron]", "S": "1 Lu at 2.66 Å, 1 La at 2.89 Å and 4 Ba at 3.17 to 3.36 Å"}, "shortest_distances_of_other_pairs_Å": {"La–Lu": 3.59}, "lowest_mixture_of_other_formulas": [{"formula": "BaS", "space_group": "Fm-3m", "share_of_atoms": 0.364, "formation_energy_eV_per_atom": -2.448, "structure_is_from": "the Materials Project"}, {"formula": "BaLa2S4", "space_group": "I-42d", "share_of_atoms": 0.318, "formation_energy_eV_per_atom": -2.524, "structure_is_from": "the Materials Project"}, {"formula": "BaLu2S4", "space_group": "Pnma", "share_of_atoms": 0.318, "formation_energy_eV_per_atom": -2.457, "structure_is_from": "the Materials Project"}], "energy_above_that_mixture_meV_per_atom": -26}, "notes_on_the_results": {"notes": ["Through its 8 S, Ba shares faces with 4 Ba and 2 Lu, edges with 4 Ba and 3 La, and corners with 4 Ba, 2 La and 2 Lu. Through its 6 S, La shares faces with 2 Lu, edges with 9 Ba, and corners with 6 Ba. Through its 6 S, Lu shares faces with 6 Ba and 2 La, and corners with 6 Ba.", "The relaxed crystal is itself among the listed phases, one built by analogy with a form of Ba₃SmInS₆.", "No moments survive from a start with parallel spins.", "The band gap is indirect, from Γ to a point near k = (0.33, 0.33, 0). The least direct gap lies at a point near k = (0.28, 0.28, 0). Here k is in the reciprocal axes of the conventional cell."], "on_the_method": {"known_error": "On compounds with a large volume per atom in our tests, it missed measured formation enthalpies by 0.06 eV per atom and volumes by 1.7% on average. Its competing phases and elements may have used any of our builds. Put on one zero, their energies agreed within 0.13 meV per atom in nine of ten, but about one magnetic run in fifty ended in another state."}}, "run_times": {"relaxation_and_ground_state": ["The learned potential PET-MAD, first guess at the structure, which DFT may not use (22 atoms): 11 s on 4 vCPUs (AMD EPYC).", "r²SCAN+rVV10 single point, 2 runs (22 atoms): 9 s (80 k-points) and 12 s (3×3×3 k-mesh, spin-polarised) on 16 vCPUs (Intel Xeon).", "r²SCAN+rVV10 relaxation (22 atoms, 3×3×3 k-mesh, 5 steps): 17 s on 16 vCPUs (Intel Xeon).", "r²SCAN+rVV10 single point with band energies, 2 runs (22 atoms, 3×3×3 k-mesh): 10 s (bands at 15 k-points) and 16 s (bands at 27 k-points) on 16 vCPUs (Intel Xeon).", "Together these used 18 vCPU-minutes."]}}